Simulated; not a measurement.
{"formula": "Nb2O5", "space_group": "P2_12_12_1", "property": "elastic stiffness", "method": {"name": "r²SCAN, from the stresses under strains of about 1% with the atoms relaxed, at 0 K", "program": "dft", "known_error": "In our tests of r²SCAN on semiconductors and insulators without moments, the bulk modulus was typically 6% from the measured one (167 crystals), and the shear modulus 4%, mostly too high (57)."}, "notes": ["The constants are the independent ones, in Voigt's notation, with x along a and y in the plane of a and b.", "The first three moduli are a polycrystal's, as Hill's means of Reuss's and Voigt's bounds, and they give the sound speeds and the Debye temperature. The hydrostatic bulk modulus is a single crystal's, in the limit of zero pressure. The minimum conductivity is Cahill's estimate of what vibrations alone would carry in the same solid fully disordered, at high temperature, and isn't the crystal's.", "An elastically stable crystal can still have unstable vibrations.", "The remaining notes are on the crystal's structure and ground state.", "In a wide-gap oxide of Ti, V, Nb, Ta, Mo or W, the gap in r²SCAN is typically 0 to 15% below the measured edge of absorption, by our tests."], "caution": "The crystal's structure or ground state is in some doubt; see the notes after the results.", "structure": {"cell": {"a": 5.068, "b": 7.406, "c": 10.91}, "sites": [["Nb", "4a", 0.0796, 0.052, 0.2429], ["Nb", "4a", 0.1646, 0.5891, 0.9549], ["O", "4a", 0.0141, -0.0144, 0.4144], ["O", "4a", 0.0583, 0.3087, 0.5464], ["O", "4a", 0.1034, 0.0108, 0.6849], ["O", "4a", 0.1373, 0.6142, 0.3907], ["O", "4a", 0.1161, 0.3027, 0.2927]], "relaxed_in": "r²SCAN", "starting_structure": "a calculated one from the Materials Project"}, "values": {"bulk_modulus_GPa": 56.3, "shear_modulus_GPa": 40.5, "young_modulus_GPa": 97.9, "poisson_ratio": 0.21, "elastically_stable": true, "elastic_constants_GPa": {"C11": 89.3, "C12": 21.4, "C13": 18.2, "C22": 130, "C23": 49.1, "C33": 128, "C44": 49.7, "C55": 51.0, "C66": 24.3}, "density_g_per_cm3": 4.31, "hydrostatic_bulk_modulus_GPa": 54.4, "bulk_modulus_bounds_GPa": [54.4, 58.3], "shear_modulus_bounds_GPa": [38.7, 42.2], "universal_anisotropy_index": 0.53, "bulk_over_shear_modulus": 1.39, "young_moduli_along_x_y_z_GPa": [84.8, 109, 108], "linear_compressibilities_along_x_y_z_per_TPa": [9.17, 4.36, 4.84], "longitudinal_sound_speed_km_per_s": 5.06, "transverse_sound_speed_km_per_s": 3.06, "mean_sound_speed_km_per_s": 3.39, "debye_temperature_K": 412, "minimum_lattice_thermal_conductivity_W_per_m_K": 1.0}, "measured": ["Measured on Nb2O5 (P2/m): Poisson's ratio 0.32 (polycrystal, 295 K, sonic resonance).", "Measured on Nb2O5 (phase not stated): Young's modulus 150 GPa (ceramic, 293 K, hot pressed, approximate value).", "Measured on Nb2O5 (P2/m): Young's modulus 154.5 GPa (polycrystal, 295 K, sonic resonance).", "Measured on Nb2O5 (phase not stated): density 4.47 g/cm³.", "Measured on Nb2O5 (phase not stated): density 4.47 g/cm³ (given as specific gravity).", "Measured on Nb2O5 (P2/m): shear modulus 58.5 GPa (polycrystal, 295 K, sonic resonance)."], "ground_state": {"method": "r²SCAN", "program": "dft", "energy_above_hull_meV_per_atom": 66, "magnetic_order": "none"}, "notes_on_the_results": {"notes": ["The remaining notes are on the crystal's structure and ground state.", "The crystal's relaxation moved far from the starting structure.", "The crystal lies 66 meV per atom above another structure of this formula, a measured one (COD 1528678) in space group C2/c."]}, "run_times": {"this_property": ["r²SCAN relaxation in a fixed cell for the elastic constants, 7 runs (28 atoms, 48 k-points): from 12 s (1 step) to 45 s (6 steps) on 16 vCPUs (AMD EPYC), summing to 4.2 min."]}}